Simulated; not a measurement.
{"formula": "NbCuSi", "space_group": "I4/mmm", "property": "Bader charges", "method": {"name": "r²SCAN, with Bader's analysis of the density", "program": "our DFT code", "known_error": "In our tests on over 100 crystals, our DFT code's and VASP's mean charges of an element differed by 0.01 e in the median, and by about 0.3 e at most, in perchlorates, where our DFT code's match a calculation with all the electrons."}, "notes": ["A Bader charge is not an oxidation state: in a salt it's usually smaller, and in an alloy it also counts how the atoms share the space.", "Our own script averages the atoms' charges, and gives any maximum of the density on a bond between two like atoms of a non-metal or metalloid to those atoms.", "Electrons between the atoms, as in an electride, count as an atom's unless the density has a maximum there."], "structure": {"cell": {"a": 3.579, "c": 13.073}, "sites": [["Nb", "4e", 0, 0, 0.1776], ["Cu", "4c", 0, 0.5, 0], ["Si", "4e", 0, 0, 0.3768]], "relaxed_in": "r²SCAN", "starting_structure": "a calculated one from the Alexandria database"}, "values": {"mean_charges_e": {"Nb": 0.98, "Cu": -0.25, "Si": -0.73}, "mean_basin_volumes_Å3": {"Nb": 14.7, "Cu": 11.8, "Si": 15.4}}, "ground_state": {"method": "r²SCAN", "program": "our DFT code", "energy_above_hull_meV_per_atom": 20, "magnetic_order": "none"}, "notes_on_the_results": {"notes": ["The remaining notes are on the crystal's structure and ground state.", "The crystal lies 20 meV per atom above another structure of this formula, one from OQMD in space group P4/nmm."]}, "run_times": {"this_property": ["Our DFT code, r²SCAN single point with Bader charges (6 atoms, 1,125 k-points): 21 s on 4 vCPUs (AMD EPYC)."]}}